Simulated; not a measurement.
{"fragment": "HI", "formula": "HI", "covered_by": "I*, 7 in the cell, or 6.0 a nm²", "face": "CoSi(100)", "about": "Part of a network of reactions for the thermal atomic layer deposition of CoSi on itself. The slab was cut from the crystal at rev-vdW-DF2's lattice (a = 4.419 Å), and is 7.5 Å thick, with its lowest 50% of atoms held and Co and Si outermost. In rev-vdW-DF2 it had the lowest surface energy, by only 1 to 3%, of 29 endings of 6 low-index faces that aren't polar, each in its smallest cell, at chemical potentials midway between those of the film's equilibria with its two neighbouring solids. In rev-vdW-DF2's tests of this slab with Cl, CO and an adatom, a finer k-mesh than the energies' moved an energy of adsorption by up to 0.008 eV (0.5%), a wider cell (where the site was the same) by 0.005 eV (0.3%), and more held layers by 0.01 eV (0.7%), where the percentages are of those energies' mean size. The clean slab has no moment in rev-vdW-DF2, but r²SCAN+rVV10 has a magnetic state that is 20 meV an atom lower, which isn't used.", "method": "Plane-wave PAW DFT in our DFT code. rev-vdW-DF2 made the structures and vibrations, from starts that learned potentials proposed, and r²SCAN+rVV10, optB88-vdW and RPBE are single points on those structures. optB88-vdW is close kin to rev-vdW-DF2, so their agreement shows little. RPBE has no dispersion, so it binds large fragments too weakly, to the slab and to each other. A star marks what is adsorbed. Energies are electronic, with no zero-point energy unless they say so. PET-MAD ran with D3 dispersion. The slab is Co48Si48, with its lowest 48 atoms held, in a cell of 1.17 nm² by 25 Å, with a dipole correction. Its k-mesh is 2×2 shifted for structures and 3×3 for energies, which are extrapolated from a Gaussian smearing of 0.2 eV. Each energy had a search for lower electronic states. rev-vdW-DF2's also tested for a magnet, and the other methods have spin only where it found one. In a bond or a structure the slab's atoms are marked (s) and the layer's (l), and z is from the slab's highest atom under the layer alone. Atoms count as bonded within 1.22 times the sum of their covalent radii plus 0.1 Å, and hollows of different stacking aren't told apart. Wavenumbers are with the slab held still, so by the reduced mass the stretch of a bond to one of its atoms is too low, by up to about half where that atom is much the lighter. The layer is held still too, so the stretch of a heavy atom's bond to one of its light atoms can be several times too low. The layer's copies are spectators, and whatever the equation names is added to them. Every structure has that same count, which stay whole on the slab but are arranged anew, and its energy is taken against the layer alone, as its own search arranged it, which needn't be the lowest way. What is added can squeeze the spectators into the rest of a small cell, which can cost more than on a wide face at this coverage. Only a metal atom that is added, bare or in a complex, may bond to spectators, and not if one of its ligands is their like. Any other bond to one counts as another species, and so as another step. Whether such a layer would form, or last at a process's temperature, isn't tested here.", "the_layer_alone_in_rev-vdW-DF2": {"copies_by_their_bonds": {"I to 1 Co and 1 Si": 4, "I to 1 Co": 2, "I to 2 Co and 2 Si": 1}}, "known_errors": ["Against 9 binding energies of H, O and small molecules on Ru, Rh and Ir, derived from measurements, the mean absolute error was 0.33 eV (29% of the mean size) in rev-vdW-DF2, 0.49 (43%) in r²SCAN+rVV10, 0.33 (29%) in optB88-vdW and 0.29 (25%) in RPBE. In rev-vdW-DF2, all of them were too strong. RPBE's error is mostly that of NH₃ and two alkanes, which it binds too weakly or not at all. In rev-vdW-DF2, 7 differences between them of over 0.2 eV (0.61 on average) were 25% off, and 100% had the right sign. So rev-vdW-DF2 missed our pass mark (0.2 eV and 25%, with differences under 50% off and 85% right in sign). Trends between faces are barely tested. No measured case had a halogen, a precursor or a large ligand, or was on Mo or a compound.", "That check is of clean faces. Among spectators only two values were checked, water's binding among O on Ru and CO's barrier to burning among O on Rh (with 0.44 of a layer, against the measured 0.5), and the mean absolute error was 0.18 eV (20% of the mean size) in rev-vdW-DF2, 0.33 (37%) in r²SCAN+rVV10, 0.18 (21%) in optB88-vdW and 0.27 (30%) in RPBE. These are too few for a pass.", "A lower arrangement may exist. A fragment that is no step's reactant has seldom had such a start.", "Of 161 random states and tops on covered faces, a search twice as long from another seed found one lower by over 0.1 eV for 29 (18%), by 1.12 eV at most, and only a higher one for 25. It found one for 1 of the 2 that had none.", "In 14 random cases with no spin in the narrower cells, VASP's r²SCAN+rVV10 gave the saddles' heights over their two ends within 0.008 eV of this program's on average (1.0% of their mean size), and 0.04 eV at worst."], "search": "The learned potential PET-MAD relaxed 68 starts, and then 32 changes to the lowest. Some were set aside, as it bonded to a spectator (14 starts); it broke up (7 starts); a spectator rose out of contact with the slab (6 starts); two spectators came within bonding distance (1 start). Another learned potential relaxed the lowest again. DFT relaxed 5 of the proposed structures.", "reaction": "HI(g) → HI*", "its_energy_eV": {"covered": {"rev-vdW-DF2": -0.31, "r²SCAN+rVV10": -0.37, "optB88-vdW": -0.35, "RPBE": 0.1, "range": "0.47 eV, 166% of their mean size (0.06 eV without RPBE)", "signs": "differ, but only by RPBE's"}, "clean": {"rev-vdW-DF2": -0.77, "r²SCAN+rVV10": -0.86, "optB88-vdW": -0.77, "RPBE": -0.26}}, "rise_from_the_clean_face_eV": {"rev-vdW-DF2": 0.46, "r²SCAN+rVV10": 0.49, "optB88-vdW": 0.41, "RPBE": 0.36, "range": "0.13 eV, 30% of their mean size (0.08 eV without RPBE)", "signs": "agree"}, "in_rev-vdW-DF2": {"bonded": "it lies clear of the slab", "bonded_on_the_clean_face": "I to 1 Co", "bonds_to_the_slab_Å": "none, and the nearest contact is 4.17 Å", "own_bonds_Å": {"I1–H2": 1.66}, "bader_charge_e": -0.04, "bader_charges_e": {"I1": -0.03, "H2": -0.02}, "work_function_eV": {"the_layer_alone": 5.14, "with_it": 5.3}, "wavenumbers_cm-1": "22 28 35 296 321 1871", "to_the_nearest_spectators_Å": ["H2–I(l) 2.57", "I1–I(l) 4.11", "I1–I(l) 4.18"], "structure_Å": "I1 0.00 0.00 4.72; H2 -1.21 -0.16 3.60; I(l) -3.48 -0.20 2.38; I(l) 2.64 -1.84 2.17; I(l) 2.22 1.81 1.68"}, "notes": ["HI* is bound differently on the clean face (I to 1 Co), so the two faces' values are of unlike states."], "run_times": ["a search for a fragment's layers with the learned potential PET-MAD (108 atoms): 1,968 s on 16 vCPUs (AMD EPYC).", "anneals by molecular dynamics, and relaxations with a learned potential, and not DFT (103 atoms): 140 s on one shared H100.", "relaxations with a learned potential, and not DFT, 2 runs (103 to 105 atoms): 1 to 2 s each on one shared H100.", "rev-vdW-DF2 relaxation of a slab in our DFT code, 9 runs (103 to 105 atoms): 70 to 291 s each on 16 vCPUs (AMD EPYC, Intel Xeon).", "rev-vdW-DF2 single point on a slab in our DFT code, with a search for lower electronic states, 4 runs (103 to 105 atoms): 25 to 680 s each on 16 vCPUs (AMD EPYC, Intel Xeon).", "a search for a fragment's poses with the learned potential PET-MAD (98 atoms): 276 s on 16 vCPUs (AMD EPYC).", "a search for a fragment's poses among spectators with the learned potential PET-MAD (105 atoms): 400 s on 16 vCPUs (AMD EPYC).", "r²SCAN+rVV10 single point on a slab in our DFT code, with a search for lower electronic states, 2 runs (103 to 105 atoms): 251 to 361 s each on 16 vCPUs (AMD EPYC, Intel Xeon).", "optB88-vdW single point on a slab in our DFT code, with a search for lower electronic states, 2 runs (103 to 105 atoms): 72 to 80 s each on 16 vCPUs (Intel Xeon).", "RPBE single point on a slab in our DFT code, with a search for lower electronic states, 2 runs (103 to 105 atoms): 102 to 138 s each on 16 vCPUs (Intel Xeon).", "rev-vdW-DF2 force constants of an adsorbate by finite differences in our DFT code (105 atoms): 254 s on 16 vCPUs (Intel Xeon)."]}